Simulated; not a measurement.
{"material": "amorphous Hf₈₂Zr₁₈ oxide", "nominal_atomic_percent": {"Hf": 27.33, "O": 66.67, "Zr": 6.0}, "how_its_cells_were_made": "The learned potential PET-MAD-S 1.6 cooled 6 melts of about 100 atoms (starting temperature 4000 to 4400 K) at 89 to 290 K/ps, with its pressure corrected to DFT's, to 45% of their starting temperature, and then to 300 K in a few ps. VASP, in r²SCAN+rVV10 without spin, then relaxed each glass's atoms and volume at 0 K. Springs kept the hot anions from pairing. So fast a quench leaves more disorder than a real glass has, and the composition may really crystallise or unmix.", "cell": "Number 4 of 6. One cell's values scatter about the glass's.", "atoms_in_the_cell": {"Hf": 27, "O": 66, "Zr": 6}, "structure": {"method": "A learned potential's quench, last relaxed in r²SCAN+rVV10 by our DFT code.", "cubic_cell_side_angstrom": 10.623, "positions_angstrom": {"Hf": [[4.23, 8.46, 5.87], [4.92, 4.3, 6.49], [6.14, 10.54, 1.1], [3.07, 1.78, 2.9], [7.12, 8.78, 4.19], [10.16, 9.22, 5.79], [2.85, 2.94, 8.72], [0.56, 1.1, 0.22], [0.51, 3.69, 2.31], [7.02, 9.17, 8.13], [6.27, 1.26, 6.0], [2.73, 0.56, 6.31], [2.89, 5.65, 3.3], [9.31, 1.16, 7.66], [1.55, 6.64, 0.13], [7.71, 6.28, 6.39], [8.13, 3.53, 1.07], [1.51, 6.64, 5.98], [5.91, 4.09, 3.59], [0.56, 9.24, 2.78], [9.5, 6.38, 3.63], [10.22, 4.15, 8.55], [3.75, 9.87, 9.26], [6.4, 2.05, 9.3], [7.54, 5.77, 9.44], [4.19, 6.54, 8.8], [6.25, 7.14, 1.6]], "O": [[0.45, 7.93, 4.46], [6.33, 8.22, 6.13], [10.19, 0.09, 9.27], [2.7, 7.92, 9.53], [9.85, 2.39, 1.28], [10.39, 2.79, 4.04], [1.82, 2.26, 1.39], [5.65, 6.32, 10.32], [9.4, 4.8, 2.38], [10.53, 2.66, 6.99], [8.31, 1.83, 5.88], [8.59, 2.42, 8.98], [3.28, 5.52, 10.42], [7.06, 0.64, 7.89], [3.37, 6.9, 6.91], [4.55, 6.07, 2.22], [5.32, 2.59, 4.89], [5.97, 5.75, 7.72], [0.97, 5.41, 4.38], [4.82, 10.55, 6.3], [2.09, 7.99, 1.97], [3.29, 1.03, 8.31], [6.64, 4.86, 1.76], [2.22, 3.61, 3.49], [3.72, 4.67, 8.09], [0.43, 7.91, 7.12], [5.1, 8.49, 8.47], [4.37, 2.82, 10.02], [2.78, 9.39, 7.47], [9.06, 4.68, 10.29], [0.77, 5.48, 9.45], [7.92, 7.03, 0.42], [2.08, 1.51, 4.66], [5.19, 8.44, 3.87], [2.1, 10.55, 2.45], [7.08, 1.69, 0.69], [0.97, 2.65, 9.46], [7.47, 9.6, 10.08], [7.34, 9.17, 2.07], [6.53, 4.98, 5.34], [5.75, 2.74, 7.46], [4.1, 4.83, 4.7], [0.66, 0.02, 6.84], [0.05, 8.06, 10.08], [4.49, 3.31, 2.27], [1.47, 5.37, 1.72], [1.98, 10.36, 10.16], [1.05, 4.92, 6.92], [9.98, 10.39, 4.1], [2.98, 7.23, 4.53], [7.53, 2.84, 3.12], [8.77, 9.79, 7.09], [8.65, 7.94, 5.21], [8.58, 5.06, 7.79], [7.13, 0.17, 4.39], [9.89, 7.83, 2.13], [4.65, 0.42, 2.4], [4.91, 8.77, 1.06], [6.63, 3.95, 10.07], [10.18, 10.28, 1.33], [9.16, 5.48, 5.31], [7.45, 6.88, 3.28], [5.29, 0.35, 9.93], [2.85, 2.77, 6.64], [7.97, 7.45, 8.26], [3.02, 9.72, 4.78]], "Zr": [[1.17, 3.42, 5.47], [3.62, 9.14, 2.72], [9.04, 8.74, 0.45], [8.8, 1.56, 4.0], [0.92, 9.24, 8.64], [4.84, 4.44, 0.57]]}}, "density": {"method": "The volume that VASP's r²SCAN+rVV10 gave after the learned potential's quench.", "known_error": "It was 4% from the measured density (root mean square) in 45 oxide glasses and dense films.", "g_per_cm3": 8.9}, "thermal_conductivity": {"method": "Calculated by the harmonic theory of Allen and Feldman, in r²SCAN+rVV10 without spin, by our plane-wave PAW DFT code. That relaxed the cell's atoms again at its volume, to 0.003 eV/Å, and found its force constants by perturbation theory, at 500 eV and Γ. They were interpolated to 4×4×4 wavevectors, with the long-ranged forces of the Born charges. A mode's diffusivity sums its couplings to the others by the heat flux, and we gave that sum's delta function a Gaussian's standard deviation of 1.1 meV, which is four spacings of the lower half of the modes. The modes have Bose–Einstein statistics, and the structure is frozen at every temperature. Anharmonicity, the long free paths of sound waves, any electrons' heat and a film's interfaces are left out.", "known_error": "It usually reads low, and it failed its check on films. For about 55 bulk oxide glasses at room temperature, it gave a median 0.8 of the measured value, and 0.65 to 1.1 for eight in ten. About a quarter of those were measured as diffusivities, which we multiplied by our own heat capacities. For 19 oxide and nitride films the median was 0.8 too, but that range was 0.5 to 1.6, and it predicted the changes between one laboratory's films no better than assuming none. In–Zn and In–Ga–Zn oxides read 0.45 to 0.75, and no oxide of Hf or Zr could be checked. Other temperatures are nearly unchecked, and the cold values can be much lower still, as Si₃N₄'s was at 100 K.", "at_300_k_w_per_m_k": 0.91, "along_x_y_and_z_at_300_k_w_per_m_k": [0.871, 0.948, 0.91], "by_temperature_w_per_m_k": {"100 K": 0.443, "150 K": 0.615, "200 K": 0.746, "250 K": 0.841, "300 K": 0.91, "400 K": 0.996, "500 K": 1.04, "600 K": 1.07}}, "dielectric_response": {"method": "Perturbation theory in r²SCAN+rVV10 by our DFT code, on a shifted 2×2×2 mesh, with the ions' part from the harmonic modes at Γ. One soft mode can dominate that part in a cell.", "known_error": "These weren't themselves checked against measurements. In 356 oxide cells both constants were a median 2% above those of a method in VASP, whose static constant erred by about 25% against measured oxides. That one was 1.6 to 1.8 times too high for five of nine films with much La or Zr, and only 0.4 to 0.6 of the four highest measured constants, those of Nb₂O₅, SrTa₂O₆, LaLuO₃ and a bismuth borate.", "electronic_dielectric_constant": 4.54, "static_dielectric_constant": 21.5, "mean_born_charges_e": {"Hf": 5.09, "O": -2.55, "Zr": 5.12}}, "notes_on_the_results": {"remarks": ["1 of the 6 melts showed Bragg peaks at first, and ended amorphous only when cooled again, faster."]}, "run_times": ["r²SCAN+rVV10 relaxation, perturbation theory with a field and Allen–Feldman sums in our DFT code (99 atoms): 922 s on 16 vCPUs (AMD EPYC)."]}